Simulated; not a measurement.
{"formula": "TbCuIn", "space_group": "P-62m", "property": "plasma frequency and Fermi velocity", "method": {"name": "r²SCAN", "program": "Our DFT code and BoltzTraP2 26.3.1", "known_error": "In our tests on 28 metals, its plasma frequencies missed the measured ones by 13% in the median and were mostly too high, most of all in the magnets Fe and FeSn, at 1.7 and 2.6 times the measured."}, "notes": ["BoltzTraP2 interpolated the bands from 108 irreducible k-points. The sums over the Fermi surface are at 300 K, without spin–orbit coupling. The plasma frequency is Drude's, unscreened. All electrons are taken to have one mean free path λ, which isn't calculated. Correlations that make electrons heavier are left out.", "The remaining notes are on the crystal's structure and ground state.", "Tb is calculated as trivalent, with its 4f electrons held in the core, so their moment and levels are left out. Its PAW file is pslibrary's, regenerated with an added f projector that was set by agreement with VASP."], "values": {"plasma_frequency_eV": 3.55, "rms_fermi_velocity_1e5_m_per_s": 5.17, "resistivity_times_mean_free_path_1e-16_ohm_m2": 20.7, "lowest_plasma_frequency_eV": 2.4, "highest_plasma_frequency_eV": 5.14, "resistivity_times_mean_free_path_along_best_axis_1e-16_ohm_m2": 10.5, "resistivity_times_mean_free_path_along_worst_axis_1e-16_ohm_m2": 40.2}, "structure": {"cell": {"a": 7.491, "c": 3.876}, "sites": [["Tb", "3f", 0.4105, 0, 0], ["Cu", "1a", 0, 0, 0], ["Cu", "2d", "1/3", "2/3", 0.5], ["In", "3g", 0.7456, 0, 0.5]], "relaxed_in": "r²SCAN", "starting_structure": "a calculated one from the Materials Project"}, "ground_state": {"method": "r²SCAN", "program": "our DFT code", "energy_above_hull_meV_per_atom": 0, "magnetic_order_without_4f_moments": "none"}, "notes_on_the_results": {"notes": ["The plasma frequency is 2.40 eV in the ab plane and 5.14 along c, with a root mean square of 3.55. On their own k-mesh, these sums have 0.38 states per eV and atom at the Fermi level.", "The resistivity times λ is 40.2 × 10⁻¹⁶ Ω m² in the ab plane and 10.5 along c, with a harmonic mean of 20.7."]}, "run_times": {"this_property": ["Our DFT code, r²SCAN single point with band energies, 2 runs (9 atoms, 270 k-points): 24 s (bands at 56 k-points) and 35 s (bands at 108 k-points) on 4 vCPUs (AMD EPYC).", "Our DFT code, r²SCAN single point with band energies (9 atoms, 270 k-points, bands at 320 k-points): 26 s on 16 vCPUs (AMD EPYC).", "BoltzTraP2, band interpolation and Boltzmann transport, 2 runs (9 atoms): 5 s (5 bands, 56 irreducible k-points) and 5 s (7 bands, 108 irreducible k-points) on 4 vCPUs (AMD EPYC).", "Together these used 12 vCPU-minutes."]}}